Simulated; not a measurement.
{"formula": "RbLi2(OH)3", "space_group": "P2_1/m", "property": "refractive index and optical absorption", "method": {"name": "r²SCAN by independent particles, moved to HSE06's gap, without excitons, local fields, phonons or spin–orbit coupling", "program": "dft", "known_error": "In our tests on 54 crystals with direct gaps over 1.2 eV, it missed the refractive index measured below the gap by 3% on average, while Abbe numbers were about a quarter too high, and absorption near the edge was often only half the measured."}, "notes": ["The onsets share the error of HSE06's gap. In our tests on 19 crystals other than halides to which it gave over 6 eV, HSE06 missed the measured gap, mostly an edge of absorption, by 0.65 eV on average, and was usually too narrow.", "The remaining notes are on the crystal's structure and ground state.", "The gap in r²SCAN is typically 20 to 30% too narrow, by our tests."], "structure": {"cell": {"a": 5.885, "b": 5.179, "c": 6.115, "beta": 103.21}, "sites": [["Rb", "2e", 0.1582, 0.25, 0.2776], ["Li", "4f", 0.3486, 0.0042, 0.8163], ["O", "2e", 0.099, 0.25, 0.7961], ["O", "2e", 0.6106, 0.25, 0.923], ["O", "2e", 0.6824, 0.25, 0.4149], ["H", "2e", 0.6198, 0.25, 0.547], ["H", "2e", 0.7636, 0.25, 0.8896], ["H", "2e", 0.9788, 0.25, 0.6581]], "relaxed_in": "r²SCAN", "starting_structure": "a guess, made by putting other elements into another crystal's structure, and relaxing or resizing it with learned potentials"}, "values": {"refractive_index_at_long_wavelengths": 1.55, "electronic_permittivity": 2.39, "refractive_index_at_589_nm": 1.56, "refractive_index_at_589_nm_by_polarisation": {"along b": 1.54, "perpendicular to the ab plane": 1.56, "along a": 1.57}, "birefringence_at_long_wavelengths": 0.03, "birefringence_at_589_nm": 0.031, "abbe_number": 64, "onset_of_direct_absorption_at_1_per_μm_eV": 6.46, "onset_above_band_gap_eV": 0.06, "onset_of_direct_absorption_at_10_per_μm_eV": 7.35, "direct_absorption_at_589_nm_per_μm": 0, "efficiency_of_an_ideal_solar_cell_0.5_μm_thick_by_direct_absorption_percent": 0.0}, "ground_state": {"method": "r²SCAN", "program": "dft", "energy_above_hull_meV_per_atom": 0, "magnetic_order": "none"}, "notes_on_the_results": {"notes": ["Every transition is moved up by 1.06 eV, which makes the least direct gap 6.40 eV, as in HSE06. That is also its band gap.", "The transition across r²SCAN's least direct gap, at Γ, is allowed: its Kane energy 2|p|²/m is 1.50 eV, as a mean over polarisations. Another strong transition lies only 0.12 eV higher, and isn't counted.", "Some polarisation reaches 1 per μm at 6.40 eV, and at 6.73 eV all of them do, a spread of 0.33 eV. The first polarisation lies nearly perpendicular to the bc plane and the last at 8° from c, 90° apart.", "Up to 13 eV, the mean ε₂, smoothed by 0.1 eV, has a peak of 2.6 at 9.8 eV."]}, "run_times": {"this_property": ["HSE06 single point with band energies (18 atoms, 30 k-points, bands at 7 k-points): 12 s on 16 vCPUs (Intel Xeon).", "r²SCAN single point with independent-particle optics (18 atoms, 90 k-points, 81 bands, k·p interpolation between the k-points): 70 s on 4 vCPUs (Intel Xeon).", "r²SCAN single point with independent-particle optics (18 atoms, 90 k-points, 1 k-point for the optics, 30 empty bands): 21 s on 4 vCPUs (Intel Xeon).", "Together these used 9.3 vCPU-minutes."]}}